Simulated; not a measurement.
{"formula": "PtIn", "space_group": "C2/m", "property": "surface energy and work function", "of": {"face": "(0 1 0)", "termination": "PtIn, with PtIn at 2.22 Å beneath it as cut"}, "method": {"name": "r²SCAN on a slab", "program": "dft", "known_error": "In our r²SCAN tests, work functions were 0.2 eV too low on average and up to 0.7 (37 faces of 16 crystals), and five elements' mean surface energies within 21% of measurement; compounds' are untested."}, "notes": ["The surface stress is rough: in our test on one face of a metal, it went from 0.8 to 1.9 N/m with the mesh and the thickness.", "The cut breaks 23.6 Pt–In (2.78 to 2.85 Å), 7.1 In–In (3.18 to 3.29 Å) and 4.7 Pt–Pt (2.97 Å) bonds per nm², for the two new faces together.", "The slab is bare and stoichiometric. A learned potential (PET-OMat) chose its cut and starting positions, from which r²SCAN relaxed it. A reconstruction may have been missed, and no other thickness was tried.", "The values leave out spin–orbit coupling.", "The remaining notes are on the crystal's structure and ground state.", "A real form can lie above another if it is made at high pressure or temperature. DFT can also misrank two forms, as r²SCAN puts rutile above anatase, and hcp Co above bcc."], "caution": "The crystal's structure or ground state is in some doubt; see the notes after the results.", "values": {"surface_energy_J_per_m2": 1.09, "work_function_eV": 4.6, "tensile_surface_stress_averaged_over_directions_N_per_m": 2.4, "outer_atoms_move_out_from_slab_middle_A": {"In": {"least": 0.02, "greatest": 0.25}, "Pt": {"least": -0.16, "greatest": -0.06}}}, "structure": {"cell": {"a": 13.214, "b": 4.446, "c": 7.66, "beta": 123.1}, "sites": [["Pt", "2a", 0, 0, 0], ["Pt", "4i", 0.1088, 0, 0.4416], ["Pt", "4i", 0.2598, 0, 0.2617], ["In", "2d", 0, 0.5, 0.5], ["In", "4i", 0.1487, 0, 0.844], ["In", "4i", 0.3719, 0, 0.758]], "relaxed_in": "r²SCAN", "starting_structure": "a calculated one from the Materials Project", "slab": {"atoms": 50, "thickness_A": 11.1, "surface_cell": {"a": 7.66, "b": 11.08, "gamma": 87.7}}}, "ground_state": {"method": "r²SCAN", "program": "dft", "energy_above_hull_meV_per_atom": 54, "magnetic_order": "none"}, "notes_on_the_results": {"notes": ["The remaining notes are on the crystal's structure and ground state.", "The crystal lies 54 meV per atom above another structure of this formula, one from OQMD in space group P6_3/mmc."]}, "run_times": {"this_property": ["The learned potential PET-OMat, screening and relaxations of candidate slabs, 4 runs (at most 112 atoms): from 31 s (1 face) to 3.2 min (16 faces) on 16 vCPUs, summing to 5.7 min.", "r²SCAN relaxation in a fixed cell, 3 runs (50 atoms, cell with vacuum, 5 steps): from 6.5 min (20 k-points) to 22 min (16 k-points) on 16 vCPUs, summing to 41 min.", "r²SCAN single point, 6 runs: from 32 s (10 atoms, 1,080 k-points) to 3.9 min (50 atoms, 40 k-points, cell with vacuum) on 16 vCPUs (AMD EPYC), summing to 12 min.", "Together these used 16 vCPU-hours.", "These runs were for 3 cuts of its faces together."]}}